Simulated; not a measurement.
{"formula": "C14H10O4S2", "space_group": "C2/c", "property": "effective masses", "method": {"name": "r²SCAN+rVV10 without spin–orbit coupling or phonons, as the bare bands' conductivity masses, averaged over each edge's carriers at 300 K", "program": "The DFT code and BoltzTraP2 26.3.1", "known_error": "We have no test on crystals of molecules or on bands as narrow as its electrons', whose masses depend strongly on the functional, and whose real carriers often hop as small polarons."}, "notes": ["A carrier's mass is the harmonic mean over directions.", "The distance to the next band is the least at one k-point, among the states within 0.1 eV of the edge.", "Values are capped at 50 mₑ. A heavier mass is only rough, and the interpolation's noise can make it far too light.", "Coordinates of k are in the reciprocal axes of the conventional cell.", "The remaining notes are on the crystal's structure and ground state.", "In a crystal of molecules, the gap in r²SCAN+rVV10 was typically 35 to 45% narrower than by G₀W₀ in our tests."], "structure": {"cell": {"a": 14.682, "b": 4.894, "c": 17.219, "beta": 92.46}, "sites": [["C", "8f", 0.0625, 0.2054, 0.0499], ["C", "8f", 0.0692, 0.1612, 0.6481], ["C", "8f", 0.1136, -0.0131, 0.0918], ["C", "8f", 0.1158, 0.3669, 0.6886], ["C", "8f", 0.2043, 0.0686, 0.5763], ["C", "8f", 0.2064, 0.4254, 0.6726], ["C", "8f", 0.2503, 0.2751, 0.6169], ["H", "8f", -0.0013, 0.116, 0.6591], ["H", "8f", 0.0697, 0.4895, 0.9738], ["H", "8f", 0.1797, 0.1769, 0.3956], ["H", "8f", 0.2383, 0.0474, 0.0327], ["H", "8f", 0.2421, 0.4105, 0.2035], ["O", "8f", 0.0174, 0.2591, 0.4361], ["O", "8f", 0.108, 0.3355, -0.0026], ["S", "8f", 0.0683, 0.4322, 0.2626]], "relaxed_in": "r²SCAN+rVV10", "starting_structure": "a measured one from the Crystallography Open Database"}, "values": {"electron_mass_mₑ": 3.5, "electron_masses_by_direction_mₑ": {"along b": 1.5, "at 6° from [10−1]": 5.5, "at 3° from [101]": 32}, "electron_density_of_states_mass_mₑ": 5.4, "effective_density_of_conduction_states_at_300_K_per_cm3": 3.2e+20, "conduction_bottom_at": "zone-boundary point k = (0.5, 0.5, −0.5)", "distance_to_the_next_conduction_band_eV": 0.0, "hole_mass_mₑ": 2.7, "hole_masses_by_direction_mₑ": {"along [10−1]": 1.6, "along b": 2.0, "at 8° from [101]": "over 50"}, "hole_density_of_states_mass_mₑ": 5.2, "effective_density_of_valence_states_at_300_K_per_cm3": 3e+20, "valence_top_at": "zone-boundary point k = (0.5, 0.5, −0.5)", "distance_to_the_next_valence_band_eV": 0.0}, "ground_state": {"method": "r²SCAN+rVV10", "program": "dft", "energy_above_hull_meV_per_atom": 175, "magnetic_order": "none"}, "notes_on_the_results": {"notes": ["Holes, whose edge lies at the zone-boundary point k = (0.5, 0.5, −0.5): 1.61 mₑ along [10−1], 2.04 along b and 60 at 8° from [101], with a harmonic mean of 2.66. Their density-of-states mass, with all bands and valleys, is 5.19 mₑ. At the edge's own wavevector, the next band lies 0.12 eV lower. Among the states within 0.1 eV of the edge, that vertical distance falls to zero.", "The remaining notes are on the crystal's structure and ground state.", "Its volume ends 6% smaller than in the measured structure from which it began. The calculation leaves out thermal and zero-point expansion."]}, "run_times": {"this_property": ["r²SCAN+rVV10 single point with band energies, 7 runs (60 atoms, 15 k-points): from 4 s (bands at 1 k-point) to 43 s (bands at 320 k-points) on 16 vCPUs (AMD EPYC), summing to 2.6 min.", "BoltzTraP2, band interpolation and Boltzmann transport (60 atoms, 6 bands, 538 irreducible k-points): 13 s on 4 vCPUs (AMD EPYC).", "Together these used 43 vCPU-minutes."]}}